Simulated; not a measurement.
{"formula": "KMnF4·H2O", "space_group": "C2/c", "property": "surface energy and band edges", "of": {"face": "(1 0 -1)", "termination": "H, with HO at 0.22 Å beneath it as cut"}, "method": {"name": "r²SCAN+U (U = 1.7 eV on Mn) on a slab, with HSE06 for the band edges that are marked so", "program": "dft", "known_error": "Magnets with a gap are untested, and on ten faces of other crystals ionisation energies were on average 0.8 eV too low in r²SCAN and 0.4 eV off in HSE06, and up to 1.7 and 1.1 too low. No slab in those tests had a U."}, "notes": ["The slab was started in the crystal's magnetic order, and no other was tried at the face.", "The moments are sizes, for each element's outermost atoms, however deep those lie. Each is within a sphere whose radius is about 0.4 of its atom's shortest bond, so a change in that bond at the face changes the value by that alone.", "The cut breaks 12.8 K–F (2.84 to 2.98 Å) and 4.3 O–H (0.98 Å) bonds per nm², for the two new faces together.", "In the slab's middle, the orbitals that have a U started from the crystal's own filling. Near its faces they went on from a thinner slab's, which had started from that too. The free atoms were slightly shaken. The outer ions' other fillings weren't searched, and one may lie lower.", "The slab is bare and stoichiometric. A learned potential (PET-OMat) chose its cut and starting positions, from which r²SCAN+U relaxed it, with its middle held. A reconstruction may have been missed.", "The remaining notes are on the crystal's structure and ground state.", "In our tests on five chlorides and bromides, the gap in r²SCAN with a U was up to 1.5 eV too narrow. We have tested no fluoride, whose gap may be several eV too narrow.", "r²SCAN+U can choose the wrong magnetic order, or give one to a crystal that really has none."], "caution": "Some of these results are doubtful; see the notes after them.", "values": {"surface_energy_J_per_m2": 0.18, "ionisation_energy_eV": 6.48, "electron_affinity_eV": 4.48, "ionisation_energy_hse06_eV": 7.54, "electron_affinity_hse06_eV": 3.8, "gap_at_face_eV": 2.0, "tensile_surface_stress_averaged_over_directions_N_per_m": 0.2, "outer_atoms_move_out_from_slab_middle_A": {"H": -0.06}, "moment_within_spheres_of_topmost_atoms_μB": {"Mn": 3.24}, "their_moment_within_spheres_in_the_crystal_μB": {"Mn": 3.26}}, "structure": {"cell": {"a": 13.706, "b": 6.181, "c": 10.332, "beta": 103.42}, "sites": [["K", "8f", 0.0784, 0.2392, 0.4432], ["Mn", "4c", 0.25, 0.25, 0], ["Mn", "4e", 0, 0.7468, 0.25], ["O", "8f", 0.2389, 0.3165, 0.1976], ["H", "8f", 0.1804, 0.4052, 0.2003], ["H", "8f", 0.2035, 0.1059, 0.7496], ["F", "8f", 0.069, 0.4689, 0.6826], ["F", "8f", 0.073, 0.0394, 0.6886], ["F", "8f", 0.1013, 0.2416, 0.9404], ["F", "8f", 0.2476, 0.4642, 0.4643]], "relaxed_in": "r²SCAN+U (U = 1.7 eV on Mn)", "starting_structure": "a measured one from the Crystallography Open Database", "slab": {"atoms": 180, "thickness_A": 22.8, "surface_cell": {"a": 6.18, "b": 15.13, "gamma": 90.0}}}, "ground_state": {"method": "r²SCAN+U", "program": "dft", "energy_above_hull_meV_per_atom": 3, "magnetic_order": "ferrimagnetic"}, "notes_on_the_results": {"notes": ["Relaxing forms new O–H bonds of 0.97 Å in place of severed ones.", "It moves H atoms by up to 1.6 Å, so the values are of a face that has rearranged, and may no longer end as it was cut.", "In HSE06 the crystal and the slab may have their open shells in different states, so its band edges are less sure.", "Another cut of this face gives 0.23 J/m²."]}, "run_times": {"this_property": ["The learned potential PET-OMat, first guess at the structure, which DFT may not use (36 atoms): 13 s on 4 vCPUs (AMD EPYC).", "The learned potential PET-OMat, screening and relaxations of candidate slabs, 6 runs: from 6 s (at most 96 atoms) to 15 min (at most 200 atoms, 11 faces) on 16 vCPUs, summing to 30 min.", "r²SCAN+U relaxation in a fixed cell, 11 runs (spin-polarised): from 87 s (36 atoms, 30 k-points, 6 steps) to 18 min (180 atoms, 6 k-points, cell with vacuum, 7 steps) on 16 vCPUs (Intel Xeon), summing to 69 min.", "r²SCAN+U single point, 15 runs (spin-polarised): from 17 s (36 atoms, 30 k-points) to 8.3 min (180 atoms, 8 k-points, cell with vacuum) on 16 vCPUs, summing to 34 min.", "r²SCAN+U single point with band energies, 5 runs (spin-polarised): from 20 s (36 atoms, 24 k-points, bands at 1 k-point) to 19 min (180 atoms, 8 k-points, bands at 17 k-points, cell with vacuum) on 16 vCPUs, summing to 51 min.", "HSE06 single point with band energies (36 atoms, 24 k-points, bands at 1 k-point, spin-polarised): 84 s on 16 vCPUs (Intel Xeon).", "HSE06 single point, 3 runs (108 atoms, 2 k-points, spin-polarised, cell with vacuum): 36 to 57 min each on 32 vCPUs (Intel Xeon), summing to 2.2 h.", "HSE06 single point, unfinished (108 atoms, 4 k-points, spin-polarised, cell with vacuum): 5.0 h on 32 vCPUs (Intel Xeon).", "Together these used 280 vCPU-hours.", "These runs were for 4 cuts of its faces together."]}}